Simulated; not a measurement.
{"fragment": "Al(C2H5)3", "formula": "AlC6H15", "covered_by": "(Cp)*, 5 in the cell, or 3.1 a nm²", "abbreviations": {"Cp": "cyclopentadienyl, C5H5"}, "face": "RuAl(100)", "about": "Part of a network of reactions for the thermal atomic layer deposition of RuAl on itself. The slab was cut from the crystal at rev-vdW-DF2's lattice (a = 2.993 Å), and is 8.8 Å thick, with its lowest 57% of atoms held and Al outermost. In rev-vdW-DF2 it had the lowest surface energy of 8 endings of 5 low-index faces that aren't polar, each in its smallest cell, at chemical potentials midway between those of the film's equilibria with its two neighbouring solids. In rev-vdW-DF2's tests of this slab with Cl, CO and an adatom, a finer k-mesh than the energies' moved an energy of adsorption by up to 0.02 eV (0.9%), a wider cell (where the site was the same) by 0.02 eV (0.9%), and more held layers by 0.02 eV (1.2%), where the percentages are of those energies' mean size.", "method": "Plane-wave PAW DFT in our DFT code. rev-vdW-DF2 made the structures and vibrations, from starts that learned potentials proposed, and r²SCAN+rVV10, optB88-vdW and RPBE are single points on those structures. optB88-vdW is close kin to rev-vdW-DF2, so their agreement shows little. RPBE has no dispersion, so it binds large fragments too weakly, to the slab and to each other. A star marks what is adsorbed. Energies are electronic, with no zero-point energy unless they say so. PET-MAD ran with D3 dispersion. The slab is Al72Ru54, with its lowest 72 atoms held, in a cell of 1.61 nm² by 30 Å, with a dipole correction. Its k-mesh is 2×2 shifted for structures and 3×3 for energies, which are extrapolated from a Gaussian smearing of 0.2 eV. Each energy had a search for lower electronic states. rev-vdW-DF2's also tested for a magnet, and the other methods have spin only where it found one. In a bond or a structure the slab's atoms are marked (s) and the layer's (l), and z is from the slab's highest atom under the layer alone. Atoms count as bonded within 1.22 times the sum of their covalent radii plus 0.1 Å, and hollows of different stacking aren't told apart. Wavenumbers are with the slab held still, so by the reduced mass the stretch of a bond to one of its atoms is too low, by up to about half where that atom is much the lighter. The layer is held still too, so the stretch of a heavy atom's bond to one of its light atoms can be several times too low. The layer's copies are spectators, and whatever the equation names is added to them. Every structure has that same count, which stay whole on the slab but are arranged anew, and its energy is taken against the layer alone, as its own search arranged it, which needn't be the lowest way. What is added can squeeze the spectators into the rest of a small cell, which can cost more than on a wide face at this coverage. Only a metal atom that is added, bare or in a complex, may bond to spectators, and not if one of its ligands is their like. Any other bond to one counts as another species, and so as another step. Whether such a layer would form, or last at a process's temperature, isn't tested here.", "the_layer_alone_in_rev-vdW-DF2": {"copies_by_their_bonds": {"C to 1 Al": 3, "C to 1 Al (×2)": 2}}, "known_errors": ["Against 9 binding energies of H, O and small molecules on Ru, Rh and Ir, derived from measurements, the mean absolute error was 0.33 eV (29% of the mean size) in rev-vdW-DF2, 0.49 (43%) in r²SCAN+rVV10, 0.33 (29%) in optB88-vdW and 0.29 (25%) in RPBE. In rev-vdW-DF2, all of them were too strong. RPBE's error is mostly that of NH₃ and two alkanes, which it binds too weakly or not at all. In rev-vdW-DF2, 7 differences between them of over 0.2 eV (0.61 on average) were 25% off, and 100% had the right sign. So rev-vdW-DF2 missed our pass mark (0.2 eV and 25%, with differences under 50% off and 85% right in sign). Trends between faces are barely tested. No measured case had a halogen, a precursor or a large ligand, or was on Mo or a compound.", "In all 26 whole reactions that were checked against tabulated enthalpies (of metal halides, carbonyls and RuO₄), all four methods put the way from the gaseous precursor to the film too far uphill, by a mean 1.6 to 1.9 eV a molecule (47% to 57% of the mean size). Their spread doesn't show this error, and how it's shared among the steps is unknown.", "That check is of clean faces. Among spectators only two values were checked, water's binding among O on Ru and CO's barrier to burning among O on Rh (with 0.44 of a layer, against the measured 0.5), and the mean absolute error was 0.18 eV (20% of the mean size) in rev-vdW-DF2, 0.33 (37%) in r²SCAN+rVV10, 0.18 (21%) in optB88-vdW and 0.27 (30%) in RPBE. These are too few for a pass.", "A lower arrangement may exist. A fragment that is no step's reactant has seldom had such a start.", "Of 161 random states and tops on covered faces, a search twice as long from another seed found one lower by over 0.1 eV for 29 (18%), by 1.12 eV at most, and only a higher one for 25. It found one for 1 of the 2 that had none.", "In 14 random cases with no spin in the narrower cells, VASP's r²SCAN+rVV10 gave the saddles' heights over their two ends within 0.008 eV of this program's on average (1.0% of their mean size), and 0.04 eV at worst."], "search": "The learned potential PET-MAD relaxed 56 starts, and then 72 changes to the lowest. The starts brought the free molecule down onto the layer or into a hole in it, or took its poses from the clean face, so a lower form may lie behind a barrier. Some were set aside, as a spectator rose out of contact with the slab (1 start). Another learned potential relaxed the lowest again. DFT relaxed 4 of the proposed structures.", "reaction": "Al(C2H5)3(g) → Al(C2H5)3*", "its_energy_eV": {"covered": {"rev-vdW-DF2": -0.86, "r²SCAN+rVV10": -0.96, "optB88-vdW": -1.09, "RPBE": 0.4, "range": "1.49 eV, 180% of their mean size (0.23 eV without RPBE)", "signs": "differ, but only by RPBE's"}, "clean": {"rev-vdW-DF2": -1.69, "r²SCAN+rVV10": -1.89, "optB88-vdW": -1.69, "RPBE": -0.3}}, "rise_from_the_clean_face_eV": {"rev-vdW-DF2": 0.82, "r²SCAN+rVV10": 0.94, "optB88-vdW": 0.6, "RPBE": 0.7, "range": "0.34 eV, 44% of their mean size (0.34 eV without RPBE)", "signs": "agree"}, "in_rev-vdW-DF2": {"bonded": "it lies clear of the slab", "bonded_on_the_clean_face": "Al to 4 Al and 1 Ru; C to 1 Al (×2)", "bonds_to_the_slab_Å": "none, and the nearest contact is 4.00 Å", "own_bonds_Å": {"Al1–C2": 1.99, "C2–C5": 1.53, "Al1–C9": 1.99, "C9–C12": 1.54, "Al1–C16": 1.99, "C16–C19": 1.54}, "bader_charge_e": -0.01, "bader_charges_e": {"Al1": 2.23, "C2": -0.63, "C5": 0.04, "C9": -0.65, "C12": 0.04, "C16": -0.64, "C19": 0.04}, "work_function_eV": {"the_layer_alone": 4.07, "with_it": 4.34}, "wavenumbers_cm-1": "31 48 50 75 81 88 99 104 112 125 146 154 190 213 246 286 302 311 467 537 548 613 624 631 890 893 905 930 935 939 985 992 995 1173 1178 1180 1214 1215 1221 1352 1358 1359 1397 1398 1401 1439 1442 1445 1451 1453 1457 2881 2884 2888 2896 2900 2915 2924 2925 2937 2940 2947 2963 2966 2983 2983", "to_the_nearest_spectators_Å": ["H15–H(l) 2.27", "H7–H(l) 2.32", "H7–H(l) 2.46"], "structure_Å": "Al1 0.00 0.00 5.12; C2 0.96 -1.71 5.47; H3 0.35 -2.56 5.11; H4 0.98 -1.82 6.57; C5 2.40 -1.83 4.94; H6 3.05 -1.04 5.34; H7 2.44 -1.72 3.84; H8 2.87 -2.80 5.18; C9 1.02 1.70 5.26; H10 1.13 1.87 6.35; H11 2.05 1.58 4.89; C12 0.39 2.95 4.63; H13 -0.66 3.09 4.94; H14 0.93 3.88 4.88; H15 0.39 2.88 3.53; C16 -1.94 0.06 5.59; H17 -2.48 0.78 4.95; H18 -1.96 0.52 6.60; C19 -2.69 -1.28 5.63; H20 -3.74 -1.17 5.97; H21 -2.72 -1.76 4.64; H22 -2.21 -1.99 6.31; H(l) 1.54 4.56 2.52; H(l) 4.32 -2.33 2.63; H(l) 3.74 -0.16 2.45"}, "notes": ["Some of the clean face's values are from a cell of another width.", "Al(C2H5)3* is bound differently on the clean face (Al to 4 Al and 1 Ru; C to 1 Al (×2)), so the two faces' values are of unlike states."], "run_times": ["a search for a fragment's layers with the learned potential PET-MAD (226 atoms): 6,252 s on 16 vCPUs (AMD EPYC).", "anneals by molecular dynamics, and relaxations with a learned potential, and not DFT (176 atoms): 105 s on one shared H100.", "relaxations with a learned potential, and not DFT, 2 runs (176 to 198 atoms): 4 s each on one shared H100.", "rev-vdW-DF2 relaxation of a slab in our DFT code, 8 runs (176 to 198 atoms): 337 to 1,023 s each on 16 vCPUs (AMD EPYC, Intel Xeon).", "rev-vdW-DF2 single point on a slab in our DFT code, with a search for lower electronic states, 6 runs (176 to 198 atoms): 47 to 688 s each on 16 vCPUs (AMD EPYC, Intel Xeon).", "a search for a fragment's poses with the learned potential PET-MAD (148 atoms): 2,093 s on 16 vCPUs (AMD EPYC).", "a search for a fragment's poses among spectators with the learned potential PET-MAD (198 atoms): 6,381 s on 16 vCPUs (Intel Xeon).", "r²SCAN+rVV10 single point on a slab in our DFT code, with a search for lower electronic states, 4 runs (176 to 198 atoms): 268 to 402 s each on 16 vCPUs (AMD EPYC, Intel Xeon).", "optB88-vdW single point on a slab in our DFT code, with a search for lower electronic states, 4 runs (176 to 198 atoms): 99 to 254 s each on 16 vCPUs (AMD EPYC, Intel Xeon).", "RPBE single point on a slab in our DFT code, with a search for lower electronic states, 4 runs (176 to 198 atoms): 84 to 149 s each on 16 vCPUs (AMD EPYC, Intel Xeon).", "rev-vdW-DF2 force constants of an adsorbate by finite differences in our DFT code, 4 runs (198 atoms): 1,367 to 4,203 s each on 16 vCPUs (Intel Xeon).", "rev-vdW-DF2 relaxation with a molecule's height held in our DFT code, with the learned potential PET-MAD choosing the steps, 2 runs (198 atoms): 289 to 585 s each on 16 vCPUs (AMD EPYC)."]}